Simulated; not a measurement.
{"formula": "Ca2Ni2GaC", "space_group": "Immm", "property": "relaxed structure and formation energy", "method": {"name": "r²SCAN", "program": "dft", "known_error": "On alloys and other crystals with few anions or none in our tests, it missed measured formation enthalpies by 0.05 eV per atom and volumes by 1.5% on average. Its competing phases and elements may have used one too. Put on one zero, their energies agreed within 0.13 meV per atom in nine of ten, but about one magnetic run in fifty ended in another state."}, "notes": ["A learned potential took the relaxation's first steps, and DFT finished it. No distortion of lower symmetry was looked for, except any that an order of spins or orbitals brings, so the crystal may be unstable against one.", "The hull is built from a list of measured and predicted phases of these elements, in the same method. Most of those were relaxed by a learned potential and then loosely by DFT, which in a few left the potential's cell as it was.", "In our tests the cohesive energies of 22 transition metals missed by 0.4 eV per atom on average, and a compound carries its elements' errors in proportion.", "The states at the Fermi level are averaged over about 0.1 eV.", "Our list of phases has no other structure of this formula, so none was compared."], "structure": {"cell": {"a": 3.992, "b": 6.082, "c": 8.795}, "sites": [["Ca", "4i", 0, 0, 0.3111], ["Ni", "4g", 0, 0.211, 0], ["Ga", "2b", 0, 0.5, 0.5], ["C", "2d", 0.5, 0, 0.5]], "relaxed_in": "r²SCAN", "before_relaxation": {"source": "a calculated one, made by putting other elements into a structure from the Materials Project or the Crystallography Open Database and relaxing it with the learned potential PET-OMat", "space_group": "Immm", "cell": {"a": 4.03, "b": 6.127, "c": 8.81}, "sites": [["Ca", "4i", 0, 0, 0.3113], ["Ni", "4g", 0, 0.2106, 0], ["Ga", "2b", 0, 0.5, 0.5], ["C", "2d", 0.5, 0, 0.5]]}}, "values": {"formation_energy_eV_per_atom": -0.366, "energy_above_hull_meV_per_atom": 0, "cohesive_energy_eV_per_atom": 4.35, "band_gap_eV": 0.0, "states_at_fermi_level_per_eV_per_atom": 0.4, "unenhanced_sommerfeld_coefficient_mJ_per_K2_per_mol_of_atoms": 0.95, "density_g_per_cm3": 4.34, "volume_Å3_per_atom": 17.8, "magnetic_order": "none", "dimensions_of_bonding": 3, "is_polar": false, "nearest_neighbours_Å": {"Ni–C": 1.76, "Ni–Ga": 2.37, "Ca–C": 2.6}, "neighbours": {"Ca": "2 C at 2.60 Å (100° apart) and 6 Ni (2 at 3.02 and 4 at 3.14 Å)", "Ni": "1 C at 1.76 Å, 2 Ga at 2.37 Å, 1 Ni at 2.57 Å and 6 Ca (2 at 3.02 and 4 at 3.14 Å)", "Ga": "4 Ni at 2.37 Å", "C": "2 Ni at 1.76 Å (180° apart) and 4 Ca at 2.60 Å [CNi₂Ca₄ octahedron, angles 80 to 100°]"}, "shortest_distances_of_other_pairs_Å": {"Ca–Ca": 3.32, "Ca–Ga": 3.39, "Ga–Ga": 3.99}, "lowest_mixture_of_other_formulas": [{"formula": "Ca4Ni3C5", "space_group": "C2/m", "share_of_atoms": 0.4, "formation_energy_eV_per_atom": -0.264, "structure_is_from": "the Materials Project"}, {"formula": "Ca3Ni4Ga4", "space_group": "I-43m", "share_of_atoms": 0.275, "formation_energy_eV_per_atom": -0.508, "structure_is_from": "the Materials Project"}, {"formula": "Ca2Ni2Ga", "space_group": "C2/c", "share_of_atoms": 0.25, "formation_energy_eV_per_atom": -0.335, "structure_is_by_analogy": true}, {"formula": "Ca3Ni4Ga2", "space_group": "C2/m", "share_of_atoms": 0.075, "formation_energy_eV_per_atom": -0.363, "structure_is_from": "OQMD"}], "energy_above_that_mixture_meV_per_atom": -9}, "notes_on_the_results": {"notes": ["The formation energy is relative to fcc Ca, ferromagnetic fcc Ni, α-Ga and graphite.", "The relaxed crystal is itself among the listed phases, one from our own calculations.", "No lower state came from starting with parallel or opposed spins."]}, "run_times": {"relaxation_and_ground_state": ["r²SCAN single point, 10 runs: from 7 s (6 atoms, 288 k-points, light settings) to 21 s (12 atoms, 144 k-points, spin-polarised, light settings) on 4 vCPUs (AMD EPYC), summing to 2.4 min.", "r²SCAN single point, 2 runs (12 atoms, 144 k-points, spin-polarised, light settings): 8 to 9 s each on 16 vCPUs (AMD EPYC).", "r²SCAN relaxation (6 atoms, 360 k-points, 5 steps): 25 s on 4 vCPUs (AMD EPYC).", "r²SCAN relaxation (6 atoms, 864 k-points, 4 steps): 10 s on 16 vCPUs (AMD EPYC).", "r²SCAN single point with band energies (6 atoms, 576 k-points, bands at 356 k-points): 9 s on 16 vCPUs (AMD EPYC).", "Together these used 21 vCPU-minutes."]}}